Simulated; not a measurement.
{"formula": "Na2Li2SeS", "space_group": "P4mm", "property": "electric field gradients and quadrupole couplings", "method": {"name": "r²SCAN", "program": "dft", "known_error": "In our tests on 74 crystals, 83 quadrupole couplings of various elements lay typically 10% from the measured ones, and within 25% four times in five, though small ones can be far off."}, "notes": ["The gradients are for atoms at rest. Vzz is the tensor's principal value of largest size. A coupling is the size of eQVzz/h, for the isotope's tabulated quadrupole moment Q (Stone, IAEA, INDC(NDS)-0833, 2021). A site's number counts its element's sites in the structure's order.", "The remaining notes are on the crystal's structure and ground state.", "The gap in r²SCAN is typically 20 to 30% too narrow, by our tests."], "structure": {"cell": {"a": 4.103, "c": 6.654}, "sites": [["Na", "1a", 0, 0, 0], ["Na", "1b", 0.5, 0.5, 0.2984], ["Li", "2c", 0.5, 0, 0.6632], ["Se", "1a", 0, 0, 0.4345], ["S", "1b", 0.5, 0.5, 0.872]], "relaxed_in": "r²SCAN", "starting_structure": "a calculated one from the Open Quantum Materials Database"}, "values": {"sites": {"Na1": {"Vzz_1e21_V_per_m2": 0.066, "asymmetry": 0.0, "Vzz_axis": "along c (towards a neighbouring Se)", "isotope": "23Na", "quadrupole_coupling_size_MHz": 0.166, "highest_NQR_line_MHz": 0.083}, "Na2": {"Vzz_1e21_V_per_m2": 0.06, "asymmetry": 0.0, "Vzz_axis": "along c (towards a neighbouring S)", "isotope": "23Na", "quadrupole_coupling_size_MHz": 0.15, "highest_NQR_line_MHz": 0.075}, "Li": {"Vzz_1e21_V_per_m2": 0.036, "asymmetry": 0.73, "isotope": "7Li", "quadrupole_coupling_size_MHz": 0.035, "highest_NQR_line_MHz": 0.019}, "Se": {"Vzz_1e21_V_per_m2": 3.85, "asymmetry": 0.0}, "S": {"Vzz_1e21_V_per_m2": -0.035, "asymmetry": 0.0, "isotope": "33S", "quadrupole_coupling_size_MHz": 0.059, "highest_NQR_line_MHz": 0.03}}}, "ground_state": {"method": "r²SCAN", "program": "dft", "energy_above_hull_meV_per_atom": 13, "magnetic_order": "none"}, "run_times": {"this_property": ["r²SCAN single point with electric field gradients (6 atoms, 384 k-points): 11 s on 4 vCPUs (Intel Xeon)."]}}